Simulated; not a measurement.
{"material": "ReSi on AlGaN₂(0001)", "family": "contacts to nitride semiconductors", "design": {"semiconductor": "AlGaN2", "face": "(0001)", "contact": "ReSi"}, "name": "ReSi on AlGaN₂(0001)", "semiconductor": "AlGaN2", "semiconductor_face": "(0001)", "contact": "ReSi", "contact_structure": "relaxed from COD 4124670", "contact_space_group": "P2_13", "spin": "none, so any magnetic order is left out", "terminating_element": null, "segregated_element": null, "method": "Periodic cells of alternating semiconductor and contact, each with two interfaces and its own orientation of the contact, which takes the strain. The learned potential PET-MAD chose each cell's endings and arrangement. Our DFT code then relaxed all but the semiconductor's middle in r²SCAN (PAW, 480 eV). A barrier joins r²SCAN's Fermi level to the bulk's HSE06 band edges through the electrostatic potential in that middle, with spin–orbit coupling in the valence edge. It is the named face's, and the interface energy is the mean of that face's and the opposite one's. The interface energy is against the bulk semiconductor and the strained contact, whose strain energy is the learned potential's, at the chemical potentials given, which are in the middle of any range that is left free, and against the pure element for any added atoms. That with no reservoir has each cell at the potentials that favour it least, of those that the two crystals allow with the difference between the two mixed elements held as given. A relaxation has settled once its forces are under 0.12 eV/Å and the next step promises under 0.03 eV, or once they are under 0.35 eV/Å and two steps have gained under 0.03 eV.", "check_against_measurements": {"summary": "This method failed its comparison with measurements on such contacts. Against published electron barriers of 13 contacts on GaN and AlN, it was 1.16 eV off (root mean square), though studies of n-type and p-type layers differ by more than that among themselves. Within one study, the difference between two contacts was 1.00 eV off, which is worse than the 0.42 eV of predicting none. AlGaN₂, BN, most compounds and interface energies are unchecked. That comparison came before the search was made to favour stoichiometric faces, and a rerun of most of its cases was still worse than predicting none. The calculated gaps of GaN and AlN are 3.15 and 5.61 eV, against a measured 3.43 (Liu et al., MRS Proceedings) and 6.02 (Physical Review B 82, 075208, 2010). So these values are this method's, and aren't known to be a real contact's.", "properties": {}}, "notes": ["across this face the ordered alloy is a stack of pure planes, and each face is tried with only three of its four endings, so which parent compound's layer the contact meets, and a surplus of up to a plane, needn't be a preference", "on this polar face the barrier is rough, as the potential's slope in the semiconductor's middle is followed in a straight line to the face", "every interface is clean and at 0 K; the search lets the outer 3 to 4 Å of each crystal mix, which for a reactive metal can take up most or all of the contact, as that may be only 11 Å thick", "the search is short and can miss the lowest arrangement, and the barriers have no image lowering or band bending", "the k-mesh is shifted to leave out the zone's centre, so states at a band's very edge aren't sampled; a negative barrier means that the Fermi level lies in the band, and its size is rough", "VASP supplied the band edges' small steps from the k-mesh to the true extrema, and the spin–orbit shift", "the two mixed elements' chemical potentials differ as the energies of formation of AlN and GaN do, or as nearly as the contact allows", "in choosing the cells, any more or less N than a stoichiometric face has was priced at whichever end of the semiconductor's range of chemical potentials favours it least", "AlGaN₂ is an ordered crystal, which stands for the alloy with equal parts", "the search could add or remove outer atoms, so the element that meets the contact needn't be the one that usually ends this face"], "electron_barrier_eV": 0.99, "hole_barrier_eV": 3.2, "hse06_band_gap_eV": 4.18, "interface_energy_J_per_m2": 1.41, "interface_energy_with_no_reservoir_J_per_m2": 1.84, "values_are": "means over the cells", "cells_without_a_result": 0, "barrier_standard_error_eV": 0.19, "barrier_standard_error_is": "from the 0.27 eV by which such a contact's cells usually scatter", "chemical_potentials_against_the_elements_eV": {"Al": -2.6, "Ga": -0.65, "N": -0.65, "Re": -0.29, "Si": -0.29}, "cells": [{"contact_face": "(111)", "contact_strains_percent": [-6.7, -6.7], "area_angstrom2": 34.3, "formula": "Al16Ga19N36Re15Si20", "electron_barrier_eV": 1.1, "hole_barrier_eV": 3.08, "interface_energy_J_per_m2": 1.19, "rough_electron_barrier_at_the_opposite_face_eV": 0.41, "k_mesh": [6, 6, 1], "largest_force_eV_per_angstrom": 0.104, "relaxation_settled": true, "thickest_mixed_layer_angstrom": 0.3, "contact_atoms": 35, "contact_atoms_over_3.6_angstrom_from_the_semiconductors": 24, "structure_from_the_learned_potential": {"lattice_angstrom": [[6.291, 0.0, 0.0], [-3.145, 5.448, 0.0], [1.389, -1.072, 36.488]], "species": ["Si", "Si", "Si", "Re", "Re", "Si", "Re", "Si", "Si", "Si", "N", "N", "N", "N", "Ga", "Ga", "Ga", "Ga", "N", "N", "N", "N", "Al", "Al", "Al", "Al", "N", "N", "N", "N", "Ga", "Ga", "Ga", "Ga", "N", "N", "N", "N", "Al", "Al", "Al", "Al", "N", "N", "N", "N", "Ga", "Ga", "Ga", "Ga", "N", "N", "N", "N", "Al", "Al", "Al", "Al", "N", "N", "N", "N", "Ga", "Ga", "Ga", "Ga", "Al", "N", "N", "N", "N", "Al", "Al", "Al", "N", "N", "Ga", "N", "Si", "Ga", "N", "Ga", "Si", "Si", "Si", "Re", "Re", "Re", "Si", "Re", "Si", "Si", "Si", "Re", "Re", "Re", "Si", "Re", "Si", "Si", "Si", "Re", "Re", "Re", "Si", "Re"], "cartesian_positions_angstrom": [[-2.991, 5.312, -15.088], [0.636, 4.317, -14.979], [3.888, 1.331, -14.902], [2.607, 3.269, -13.986], [-0.062, 1.884, -13.917], [-1.268, 4.25, -13.472], [3.882, 0.056, -12.789], [3.085, 5.424, -12.364], [4.397, 2.322, -12.272], [1.141, 3.053, -12.168], [3.212, 0.038, -10.603], [-3.066, 5.417, -10.567], [4.667, 2.702, -10.55], [1.494, 2.752, -10.474], [-1.472, 4.547, -9.918], [3.084, 1.787, -9.84], [-0.047, 1.777, -9.828], [1.584, 4.6, -9.826], [-1.554, 4.536, -7.947], [3.128, 1.82, -7.909], [-0.013, 1.805, -7.909], [1.587, 4.547, -7.897], [4.707, 2.729, -7.315], [3.147, 0.001, -7.304], [1.564, 2.728, -7.305], [-3.126, 5.436, -7.305], [0.006, -0.002, -5.435], [-1.577, 2.726, -5.442], [3.145, 0.001, -5.434], [1.566, 2.726, -5.435], [1.574, 4.542, -4.75], [3.142, 1.818, -4.75], [-1.57, 4.539, -4.746], [-0.004, 1.816, -4.75], [1.573, 4.54, -2.798], [3.145, 1.816, -2.798], [-1.573, 4.54, -2.798], [0.0, 1.816, -2.798], [0.0, 0.0, -2.226], [-1.573, 2.724, -2.226], [3.145, 0.0, -2.226], [1.573, 2.724, -2.226], [0.0, 0.0, -0.334], [-1.573, 2.724, -0.334], [3.145, 0.0, -0.334], [1.573, 2.724, -0.334], [1.573, 4.54, 0.334], [3.145, 1.816, 0.334], [-1.573, 4.54, 0.334], [0.0, 1.816, 0.334], [1.573, 4.54, 2.3], [3.145, 1.816, 2.3], [-1.573, 4.54, 2.3], [0.0, 1.816, 2.3], [0.0, 0.0, 2.872], [-1.573, 2.724, 2.872], [3.145, 0.0, 2.872], [1.573, 2.724, 2.872], [0.001, -0.005, 4.784], [-1.574, 2.727, 4.782], [3.142, 0.002, 4.775], [1.57, 2.727, 4.821], [1.565, 4.566, 5.405], [3.162, 1.805, 5.401], [-1.566, 4.542, 5.429], [-0.02, 1.804, 5.398], [1.57, 2.728, 7.659], [-1.556, 4.54, 7.393], [3.148, 1.813, 7.422], [1.556, 4.555, 7.436], [-0.008, 1.801, 7.431], [3.159, 5.42, 7.963], [4.711, 2.732, 7.971], [3.128, 0.014, 8.031], [-3.047, 5.342, 9.828], [4.725, 2.812, 9.84], [-0.061, 1.724, 10.626], [-0.119, 5.46, 9.941], [-1.582, 4.511, 10.43], [1.486, 4.729, 10.862], [1.557, 2.778, 10.799], [3.312, 1.849, 11.004], [1.604, 2.858, 12.705], [-1.524, 4.142, 12.697], [5.531, 0.84, 12.764], [3.713, 2.155, 13.677], [1.384, 0.772, 13.922], [0.641, 4.83, 13.704], [-0.22, 2.617, 14.531], [2.968, 4.397, 14.687], [2.37, 2.229, 15.771], [-1.148, 4.932, 15.841], [4.519, 0.54, 15.756], [4.514, 2.692, 16.613], [0.741, 3.878, 16.604], [0.494, 1.125, 16.625], [2.971, 4.394, 17.501], [2.952, 0.746, 18.001], [-0.757, 3.994, 18.606], [5.171, 1.332, 18.579], [1.386, 2.394, 18.581], [1.407, 4.526, 19.504], [0.716, 0.301, 19.59], [3.695, 2.972, 19.544], [3.056, 0.767, 20.594], [-0.119, 2.485, 20.713]]}, "structure_relaxed_in_r2scan": {"lattice_angstrom": [[6.291, 0.0, 0.0], [-3.145, 5.448, 0.0], [1.484, -0.919, 36.497]], "species": ["Si", "Si", "Si", "Re", "Re", "Si", "Re", "Si", "Si", "Si", "N", "N", "N", "N", "Ga", "Ga", "Ga", "Ga", "N", "N", "N", "N", "Al", "Al", "Al", "Al", "N", "N", "N", "N", "Ga", "Ga", "Ga", "Ga", "N", "N", "N", "N", "Al", "Al", "Al", "Al", "N", "N", "N", "N", "Ga", "Ga", "Ga", "Ga", "N", "N", "N", "N", "Al", "Al", "Al", "Al", "N", "N", "N", "N", "Ga", "Ga", "Ga", "Ga", "Al", "N", "N", "N", "N", "Al", "Al", "Al", "N", "N", "Ga", "N", "Si", "Ga", "N", "Ga", "Si", "Si", "Si", "Re", "Re", "Re", "Si", "Re", "Si", "Si", "Si", "Re", "Re", "Re", "Si", "Re", "Si", "Si", "Si", "Re", "Re", "Re", "Si", "Re"], "cartesian_positions_angstrom": [[-2.992, 5.298, -15.11], [0.668, 4.335, -14.978], [3.944, 1.328, -14.918], [2.627, 3.22, -14.022], [-0.03, 1.892, -13.904], [-1.309, 4.324, -13.47], [3.889, 0.016, -12.761], [3.089, 5.473, -12.349], [4.404, 2.311, -12.312], [1.215, 3.053, -12.174], [3.208, 0.032, -10.528], [-3.067, 5.441, -10.529], [4.655, 2.696, -10.552], [1.504, 2.761, -10.449], [-1.483, 4.541, -9.925], [3.084, 1.793, -9.838], [-0.049, 1.799, -9.836], [1.591, 4.607, -9.828], [-1.557, 4.533, -7.929], [3.128, 1.824, -7.886], [-0.015, 1.812, -7.896], [1.589, 4.549, -7.874], [4.706, 2.73, -7.316], [3.147, 0.001, -7.317], [1.564, 2.732, -7.309], [-3.126, 5.44, -7.312], [0.008, 0.0, -5.425], [-1.576, 2.725, -5.427], [3.146, 0.001, -5.427], [1.566, 2.726, -5.423], [1.575, 4.543, -4.758], [3.142, 1.817, -4.757], [-1.568, 4.54, -4.753], [-0.003, 1.816, -4.755], [1.573, 4.54, -2.798], [3.145, 1.816, -2.798], [-1.573, 4.54, -2.798], [0.0, 1.816, -2.798], [0.0, 0.0, -2.226], [-1.573, 2.724, -2.226], [3.145, 0.0, -2.226], [1.573, 2.724, -2.226], [0.0, 0.0, -0.334], [-1.573, 2.724, -0.334], [3.145, 0.0, -0.334], [1.573, 2.724, -0.334], [1.573, 4.54, 0.334], [3.145, 1.816, 0.334], [-1.573, 4.54, 0.334], [0.0, 1.816, 0.334], [1.573, 4.54, 2.3], [3.145, 1.816, 2.3], [-1.573, 4.54, 2.3], [0.0, 1.816, 2.3], [0.0, 0.0, 2.872], [-1.573, 2.724, 2.872], [3.145, 0.0, 2.872], [1.573, 2.724, 2.872], [-0.032, -0.022, 4.766], [-1.599, 2.697, 4.766], [3.119, -0.018, 4.76], [1.543, 2.704, 4.765], [1.536, 4.516, 5.434], [3.11, 1.794, 5.431], [-1.601, 4.516, 5.413], [-0.026, 1.791, 5.438], [1.512, 2.685, 8.015], [-1.633, 4.49, 7.362], [3.076, 1.773, 7.395], [1.494, 4.496, 7.398], [-0.057, 1.763, 7.408], [3.076, 5.377, 7.944], [4.648, 2.675, 7.936], [3.065, -0.041, 7.966], [-3.174, 5.264, 9.83], [4.622, 2.745, 9.827], [-0.072, 1.72, 10.536], [-0.224, 5.368, 9.873], [-1.692, 4.451, 10.402], [1.393, 4.498, 10.748], [1.484, 2.682, 9.91], [3.055, 1.793, 10.72], [1.93, 3.114, 12.976], [-1.454, 4.221, 12.692], [5.769, 0.995, 12.746], [3.913, 2.21, 13.724], [1.57, 0.886, 13.898], [0.755, 5.036, 13.401], [-0.054, 2.774, 14.481], [3.126, 4.538, 14.767], [2.488, 2.34, 15.788], [-1.032, 5.095, 15.888], [4.631, 0.631, 15.644], [4.64, 2.811, 16.54], [0.859, 3.996, 16.549], [0.588, 1.27, 16.6], [3.085, 4.533, 17.512], [3.074, 0.883, 18.004], [-0.624, 4.105, 18.568], [5.298, 1.506, 18.572], [1.479, 2.55, 18.545], [1.53, 4.687, 19.506], [0.83, 0.446, 19.554], [3.797, 3.129, 19.494], [3.163, 0.929, 20.593], [0.015, 2.66, 20.708]]}}, {"contact_face": "(111)", "contact_strains_percent": [-6.7, -6.7], "area_angstrom2": 34.3, "formula": "Al16Ga19N36Re16Si19", "electron_barrier_eV": 0.87, "hole_barrier_eV": 3.31, "interface_energy_J_per_m2": 1.64, "rough_electron_barrier_at_the_opposite_face_eV": 0.55, "k_mesh": [6, 6, 1], "largest_force_eV_per_angstrom": 0.129, "relaxation_settled": true, "thickest_mixed_layer_angstrom": 0.2, "contact_atoms": 35, "contact_atoms_over_3.6_angstrom_from_the_semiconductors": 27, "structure_from_the_learned_potential": {"lattice_angstrom": [[6.291, 0.0, 0.0], [-3.145, 5.448, 0.0], [0.892, -0.445, 36.756]], "species": ["Si", "Si", "Si", "Re", "Re", "Re", "Re", "Si", "Si", "Si", "N", "N", "N", "N", "Ga", "Ga", "Ga", "Ga", "N", "N", "N", "N", "Al", "Al", "Al", "Al", "N", "N", "N", "N", "Ga", "Ga", "Ga", "Ga", "N", "N", "N", "N", "Al", "Al", "Al", "Al", "N", "N", "N", "N", "Ga", "Ga", "Ga", "Ga", "N", "N", "N", "N", "Al", "Al", "Al", "Al", "N", "N", "N", "N", "Ga", "Ga", "Ga", "Ga", "N", "N", "N", "N", "Al", "Al", "Al", "Al", "Si", "N", "N", "N", "N", "Ga", "Ga", "Ga", "Si", "Si", "Si", "Re", "Re", "Re", "Si", "Re", "Si", "Si", "Si", "Re", "Re", "Re", "Si", "Re", "Si", "Si", "Si", "Re", "Re", "Re", "Si", "Re"], "cartesian_positions_angstrom": [[0.074, 5.351, -15.043], [-2.491, 4.307, -14.934], [-0.217, 2.584, -14.876], [3.845, 2.147, -14.009], [1.537, 3.837, -13.919], [1.428, 0.876, -13.875], [-1.145, 3.516, -12.594], [3.483, 0.162, -12.497], [3.165, 5.046, -12.34], [1.056, 2.457, -12.113], [3.219, 0.038, -10.657], [-1.542, 2.808, -10.58], [3.088, 5.412, -10.546], [1.525, 2.637, -10.438], [3.203, 1.857, -9.909], [-1.55, 4.602, -9.869], [1.544, 4.497, -9.838], [-0.109, 1.773, -9.79], [3.16, 1.819, -7.947], [-1.56, 4.564, -7.928], [1.566, 4.528, -7.913], [-0.018, 1.798, -7.88], [1.574, 2.708, -7.318], [4.713, 2.736, -7.305], [3.152, 0.013, -7.307], [3.142, 5.436, -7.295], [-0.002, -0.006, -5.43], [-1.577, 2.732, -5.437], [3.146, 0.005, -5.438], [1.572, 2.72, -5.445], [1.57, 4.536, -4.749], [3.145, 1.82, -4.747], [-1.571, 4.544, -4.745], [-0.003, 1.816, -4.752], [1.573, 4.54, -2.798], [3.145, 1.816, -2.798], [-1.573, 4.54, -2.798], [0.0, 1.816, -2.798], [0.0, 0.0, -2.226], [-1.573, 2.724, -2.226], [3.145, 0.0, -2.226], [1.573, 2.724, -2.226], [0.0, 0.0, -0.334], [-1.573, 2.724, -0.334], [3.145, 0.0, -0.334], [1.573, 2.724, -0.334], [1.573, 4.54, 0.334], [3.145, 1.816, 0.334], [-1.573, 4.54, 0.334], [0.0, 1.816, 0.334], [1.573, 4.54, 2.3], [3.145, 1.816, 2.3], [-1.573, 4.54, 2.3], [0.0, 1.816, 2.3], [0.0, 0.0, 2.872], [-1.573, 2.724, 2.872], [3.145, 0.0, 2.872], [1.573, 2.724, 2.872], [-0.001, 0.001, 4.772], [-1.575, 2.72, 4.798], [3.141, 0.003, 4.798], [1.576, 2.726, 4.798], [1.58, 4.55, 5.409], [3.144, 1.817, 5.39], [-1.585, 4.543, 5.408], [0.004, 1.806, 5.408], [-1.585, 4.531, 7.386], [1.573, 4.556, 7.387], [0.015, 1.81, 7.386], [3.146, 1.816, 7.562], [1.53, 2.768, 7.91], [-0.016, 5.389, 7.911], [-1.514, 2.74, 7.911], [0.001, 0.001, 7.995], [3.144, 1.816, 9.796], [1.677, 2.729, 9.83], [3.091, 0.088, 9.832], [4.668, 2.631, 9.832], [-0.0, 0.001, 9.875], [1.571, 4.613, 10.671], [-1.634, 4.502, 10.67], [0.063, 1.782, 10.674], [-1.823, 3.997, 13.017], [1.236, 5.039, 13.016], [0.61, 1.868, 13.019], [4.706, 1.795, 14.138], [2.355, 0.483, 14.141], [2.393, 3.182, 14.143], [0.008, 0.004, 14.826], [0.006, 3.635, 14.967], [4.133, 3.089, 16.102], [1.564, 2.039, 16.106], [3.758, 0.329, 16.107], [-0.677, 1.454, 16.916], [-1.547, 5.318, 16.915], [2.238, 4.134, 16.928], [-0.001, 3.635, 17.813], [3.158, 1.812, 18.265], [0.935, 1.252, 18.89], [4.764, 0.203, 18.906], [3.737, 4.009, 18.91], [-0.716, 5.064, 19.834], [1.579, 3.518, 19.836], [-0.889, 2.317, 19.876], [3.101, 1.83, 20.774], [0.005, 0.044, 21.008]]}, "structure_relaxed_in_r2scan": {"lattice_angstrom": [[6.291, 0.0, 0.0], [-3.145, 5.448, 0.0], [0.893, -0.459, 36.725]], "species": ["Si", "Si", "Si", "Re", "Re", "Re", "Re", "Si", "Si", "Si", "N", "N", "N", "N", "Ga", "Ga", "Ga", "Ga", "N", "N", "N", "N", "Al", "Al", "Al", "Al", "N", "N", "N", "N", "Ga", "Ga", "Ga", "Ga", "N", "N", "N", "N", "Al", "Al", "Al", "Al", "N", "N", "N", "N", "Ga", "Ga", "Ga", "Ga", "N", "N", "N", "N", "Al", "Al", "Al", "Al", "N", "N", "N", "N", "Ga", "Ga", "Ga", "Ga", "N", "N", "N", "N", "Al", "Al", "Al", "Al", "Si", "N", "N", "N", "N", "Ga", "Ga", "Ga", "Si", "Si", "Si", "Re", "Re", "Re", "Si", "Re", "Si", "Si", "Si", "Re", "Re", "Re", "Si", "Re", "Si", "Si", "Si", "Re", "Re", "Re", "Si", "Re"], "cartesian_positions_angstrom": [[0.053, 5.362, -15.063], [-2.49, 4.301, -14.955], [-0.217, 2.601, -14.909], [3.865, 2.123, -14.023], [1.518, 3.908, -13.878], [1.377, 0.88, -13.864], [-1.128, 3.49, -12.566], [3.418, 0.199, -12.493], [3.21, 4.982, -12.318], [1.059, 2.486, -12.107], [3.216, 0.056, -10.605], [-1.533, 2.81, -10.507], [3.087, 5.396, -10.515], [1.521, 2.638, -10.409], [3.204, 1.867, -9.905], [-1.548, 4.604, -9.875], [1.535, 4.501, -9.836], [-0.105, 1.761, -9.799], [3.16, 1.823, -7.914], [-1.561, 4.567, -7.897], [1.564, 4.528, -7.887], [-0.017, 1.795, -7.857], [1.572, 2.706, -7.326], [4.716, 2.739, -7.318], [3.151, 0.015, -7.312], [3.142, 5.435, -7.302], [-0.002, -0.007, -5.416], [-1.574, 2.732, -5.424], [3.149, 0.005, -5.422], [1.573, 2.719, -5.43], [1.57, 4.534, -4.758], [3.147, 1.82, -4.757], [-1.57, 4.543, -4.755], [-0.002, 1.815, -4.763], [1.573, 4.54, -2.798], [3.145, 1.816, -2.798], [-1.573, 4.54, -2.798], [0.0, 1.816, -2.798], [0.0, 0.0, -2.226], [-1.573, 2.724, -2.226], [3.145, 0.0, -2.226], [1.573, 2.724, -2.226], [0.0, 0.0, -0.334], [-1.573, 2.724, -0.334], [3.145, 0.0, -0.334], [1.573, 2.724, -0.334], [1.573, 4.54, 0.334], [3.145, 1.816, 0.334], [-1.573, 4.54, 0.334], [0.0, 1.816, 0.334], [1.573, 4.54, 2.3], [3.145, 1.816, 2.3], [-1.573, 4.54, 2.3], [0.0, 1.816, 2.3], [0.0, 0.0, 2.872], [-1.573, 2.724, 2.872], [3.145, 0.0, 2.872], [1.573, 2.724, 2.872], [0.0, 0.0, 4.769], [-1.567, 2.724, 4.763], [3.143, -0.003, 4.762], [1.571, 2.729, 4.762], [1.571, 4.544, 5.435], [3.146, 1.816, 5.409], [-1.574, 4.537, 5.435], [0.005, 1.816, 5.435], [-1.575, 4.53, 7.4], [1.565, 4.55, 7.401], [0.014, 1.819, 7.4], [3.147, 1.817, 7.354], [1.591, 2.732, 7.96], [-0.014, 5.46, 7.96], [-1.572, 2.707, 7.959], [0.001, 0.001, 7.999], [3.15, 1.819, 10.419], [1.716, 2.711, 9.863], [3.087, 0.131, 9.864], [4.639, 2.611, 9.861], [-0.0, -0.0, 9.87], [1.567, 4.59, 10.634], [-1.614, 4.512, 10.634], [0.048, 1.795, 10.632], [-1.807, 4.01, 12.966], [1.225, 4.986, 12.966], [0.558, 1.869, 12.967], [4.66, 1.796, 14.032], [2.366, 0.488, 14.043], [2.384, 3.132, 14.035], [-0.011, -0.01, 14.715], [-0.008, 3.616, 14.877], [4.121, 3.057, 16.053], [1.565, 2.036, 16.056], [3.724, 0.32, 16.056], [-0.68, 1.438, 16.812], [-1.565, 5.296, 16.827], [2.218, 4.128, 16.831], [-0.009, 3.619, 17.779], [3.147, 1.799, 18.277], [0.884, 1.22, 18.814], [4.821, 0.183, 18.829], [3.727, 4.055, 18.842], [-0.681, 5.079, 19.753], [1.571, 3.495, 19.777], [-0.915, 2.341, 19.808], [3.103, 1.842, 20.801], [0.022, 0.039, 20.934]]}}], "notes_on_the_results": {"notes": ["the search could add or remove atoms at the chemical potentials given, as if from a reservoir, and the interface energy includes what that gained; had the two crystals been their only source, with pure elements left over or the alloy's proportions shifted, the same cells would give 1.84 J/m², or less if those elements reacted in turn"]}, "run_times": ["structure search with the learned potential PET-MAD, 2 runs (106 atoms): 556 to 566 s each on 16 vCPUs (AMD EPYC).", "r²SCAN relaxation in our DFT code, 2 runs (106 atoms): 285 to 448 s each on 16 vCPUs (Intel Xeon).", "r²SCAN single point in our DFT code (106 atoms): 573 s on 16 vCPUs (Intel Xeon).", "r²SCAN single point in our DFT code (106 atoms): 162 s on 16 vCPUs (Intel Xeon)."]}